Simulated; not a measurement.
{"formula": "TlC3H2S", "space_group": "P-1", "property": "electronic permittivity and Born charges", "method": {"name": "HSE06 perturbation theory, with the ions held, on the structure from r²SCAN", "program": "dft", "known_error": "In our tests of HSE06 on 19 crystals without moments, the electronic permittivity was typically 2% from the measured one, and at worst 35% too low."}, "notes": ["The indices and the reflectance, at normal incidence, hold well below the gap and above the vibrations, and the polarisability is by Clausius and Mossotti's relation. A single permittivity is a mean over directions, and the single index and the reflectance follow from the mean electronic permittivity. The principal indices are listed lowest first, and the birefringence is their spread.", "Tensors have x along a and y in the plane of a and b, and a Born tensor is that of the atom at its site's listed position, with a row for each direction of the field. An element's sites are numbered in the structure's order.", "The structure's stability wasn't tested in HSE06.", "The values leave out spin–orbit coupling.", "The remaining notes are on the crystal's structure and ground state.", "The gap in r²SCAN is typically 20 to 30% too narrow, by our tests.", "With spin–orbit coupling a gap in r²SCAN is usually too narrow, so it needn't be nearer the real one than the gap without."], "caution": "Some of these results are doubtful; see the notes after them.", "values": {"electronic_permittivity": 5.26, "refractive_index": 2.29, "principal_refractive_indices": [2.19, 2.224, 2.46], "birefringence": 0.271, "reflectance_below_the_gap": 0.154, "electronic_polarisability_Å3_per_formula_unit": 14.6, "electronic_permittivity_tensor": [[4.81, 0.06, 0.05], [0.06, 5.08, 0.37], [0.05, 0.37, 5.91]], "born_charges_e": [{"site": "Tl1", "mean": 1.91, "tensor": [[2.14, -0.1, 0.09], [-0.01, 2.19, -0.23], [0.12, -0.14, 1.41]]}, {"site": "Tl2", "mean": 1.86, "tensor": [[2.08, 0.27, 0.07], [0.17, 2.12, -0.27], [0.01, -0.21, 1.37]]}, {"site": "C1", "mean": 0.3, "tensor": [[-0.22, -0.01, -0.22], [0.01, -0.31, 0.58], [-0.12, 0.67, 1.44]]}, {"site": "C2", "mean": -0.27, "tensor": [[-0.13, -0.08, 0.13], [-0.09, -0.21, -0.26], [0.07, -0.15, -0.46]]}, {"site": "C3", "mean": -0.22, "tensor": [[-0.08, -0.1, -0.06], [-0.05, -0.03, -0.02], [0, 0.02, -0.55]]}, {"site": "C4", "mean": -0.25, "tensor": [[-0.1, 0.11, -0.12], [0.12, -0.2, -0.28], [-0.06, -0.19, -0.45]]}, {"site": "C5", "mean": -0.22, "tensor": [[-0.1, 0.12, 0.08], [0.08, -0.04, -0.01], [0.05, 0.04, -0.52]]}, {"site": "C6", "mean": 0.3, "tensor": [[-0.21, -0.01, 0.07], [-0.06, -0.33, 0.58], [-0.17, 0.68, 1.43]]}, {"site": "H1", "mean": 0.09, "tensor": [[0.14, -0.01, -0.01], [-0.01, 0.15, 0.01], [-0.06, 0.04, -0.01]]}, {"site": "H2", "mean": 0.09, "tensor": [[0.13, 0, 0.04], [0, 0.14, 0.03], [0.1, 0.06, -0.02]]}, {"site": "H3", "mean": 0.08, "tensor": [[0.12, -0.02, -0.06], [0, 0.08, -0.1], [-0.09, -0.13, 0.03]]}, {"site": "H4", "mean": 0.08, "tensor": [[0.13, 0.01, 0.06], [-0.02, 0.09, -0.09], [0.09, -0.13, 0.04]]}, {"site": "S1", "mean": -1.85, "tensor": [[-1.96, -0.18, 0.05], [-0.19, -1.83, 0.02], [0.13, -0.31, -1.77]]}, {"site": "S2", "mean": -1.9, "tensor": [[-1.96, 0.01, -0.11], [0.05, -1.8, 0.05], [-0.07, -0.25, -1.93]]}]}, "structure": {"cell": {"a": 6.598, "b": 6.981, "c": 9.55, "alpha": 71.03, "beta": 86.77, "gamma": 89.52}, "sites": [["Tl", "2i", 0.0426, 0.1181, 0.1377], ["Tl", "2i", 0.4995, 0.384, 0.8578], ["C", "2i", 0.0182, 0.5187, 0.3473], ["C", "2i", 0.1168, 0.3611, 0.6], ["C", "2i", 0.1346, 0.3789, 0.4507], ["C", "2i", 0.3637, 0.8625, 0.5953], ["C", "2i", 0.3782, 0.8824, 0.4457], ["C", "2i", 0.4849, 0.9793, 0.6534], ["H", "2i", 0.2092, 0.2514, 0.6768], ["H", "2i", 0.2567, 0.7531, 0.6684], ["H", "2i", 0.2825, 0.7879, 0.4059], ["H", "2i", 0.2396, 0.2819, 0.4147], ["S", "2i", 0.0407, 0.5401, 0.1577], ["S", "2i", 0.4614, 0.9589, 0.8425]], "relaxed_in": "r²SCAN", "starting_structure": "a measured one from the Crystallography Open Database"}, "ground_state": {"method": "r²SCAN", "program": "dft", "energy_above_hull_meV_per_atom": 143, "magnetic_order": "none"}, "notes_on_the_results": {"notes": ["Those differ slightly, which adds to the error of any difference between the runs, and can by itself fail a check.", "The field's k-mesh was a little too coarse. So HSE06's response is corrected by two thirds of the change that r²SCAN shows from that mesh to a converged one, since HSE06's electronic permittivity changed by about that share in our tests. Uncorrected, the mean electronic permittivity is 5.14."]}, "run_times": {"this_property": ["HSE06 single point (28 atoms, 18 k-points): 39 s on 16 vCPUs (Intel Xeon).", "HSE06 DFPT permittivity and Born charges with their ground state (28 atoms, 18 k-points): 11 min on 32 vCPUs (Intel Xeon).", "r²SCAN DFPT permittivity and Born charges with their ground state (28 atoms, 18 k-points): 78 s on 16 vCPUs (Intel Xeon).", "r²SCAN DFPT permittivity and Born charges with their ground state (28 atoms, 48 k-points, further k-points of its own for the field's response): 58 s on 16 vCPUs (Intel Xeon).", "Together these used 6.6 vCPU-hours."]}}